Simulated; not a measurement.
{"formula": "Sc2W3O12", "space_group": "Pbcn", "property": "electronic permittivity and Born charges", "method": {"name": "HSE06 perturbation theory, with the ions held, on the structure from r²SCAN", "program": "dft", "known_error": "In our tests of HSE06 on 19 crystals without moments, the electronic permittivity was typically 2% from the measured one, and at worst 35% too low."}, "notes": ["The indices and the reflectance, at normal incidence, hold well below the gap and above the vibrations, and the polarisability is by Clausius and Mossotti's relation. A single permittivity is a mean over directions, and the single index and the reflectance follow from the mean electronic permittivity. The principal indices are listed lowest first, and the birefringence is their spread.", "Tensors have x along a and y in the plane of a and b, and a Born tensor is that of the atom at its site's listed position, with a row for each direction of the field. An element's sites are numbered in the structure's order.", "The structure's stability wasn't tested in HSE06.", "The values leave out spin–orbit coupling.", "The remaining notes are on the crystal's structure and ground state.", "In a wide-gap oxide of Ti, V, Nb, Ta, Mo or W, the gap in r²SCAN is typically 0 to 15% below the measured edge of absorption, by our tests."], "values": {"electronic_permittivity": 2.84, "refractive_index": 1.69, "principal_refractive_indices": [1.672, 1.69, 1.698], "birefringence": 0.026, "reflectance_below_the_gap": 0.065, "electronic_polarisability_Å3_per_formula_unit": 28.4, "electronic_permittivity_tensor": [[2.8, 0, 0], [0, 2.88, 0], [0, 0, 2.86]], "born_charges_e": [{"site": "Sc", "mean": 5.02, "tensor": [[4.89, 0.08, -0.53], [-0.09, 5.12, -0.15], [-0.25, 0.59, 5.05]]}, {"site": "W1", "mean": 4.16, "tensor": [[3.51, 0, 0.24], [0, 4.52, 0], [0.11, 0, 4.44]]}, {"site": "W2", "mean": 4.25, "tensor": [[4.41, -0.19, 0.65], [0.01, 4.2, 0.3], [0.1, 0.47, 4.13]]}, {"site": "O1", "mean": -1.79, "tensor": [[-3.24, -1.07, 0.61], [-1.12, -1.25, 0.22], [0.51, 0.22, -0.88]]}, {"site": "O2", "mean": -1.95, "tensor": [[-1.29, -0.75, -0.88], [-0.93, -1.95, -1.52], [-1.12, -1.55, -2.6]]}, {"site": "O3", "mean": -1.79, "tensor": [[-1.52, -0.92, 0.72], [-1.09, -2.22, 1.11], [0.83, 1.07, -1.64]]}, {"site": "O4", "mean": -1.93, "tensor": [[-0.77, -0.36, 0.2], [-0.21, -3.88, 1.09], [0.11, 1.08, -1.14]]}, {"site": "O5", "mean": -1.85, "tensor": [[-0.84, -0.17, -0.15], [-0.06, -1.06, -0.89], [0.03, -0.96, -3.66]]}, {"site": "O6", "mean": -2.03, "tensor": [[-3.4, 1.25, -1.49], [1.04, -1.21, 0.56], [-1.29, 0.65, -1.48]]}]}, "structure": {"cell": {"a": 13.365, "b": 9.621, "c": 9.718}, "sites": [["Sc", "8d", 0.119, 0.2493, 0.0342], ["W", "4c", 0, 0.9755, 0.25], ["W", "8d", 0.1444, 0.3959, 0.3809], ["O", "8d", 0.0275, 0.3216, 0.4247], ["O", "8d", 0.0604, 0.1301, 0.8742], ["O", "8d", 0.0904, 0.0828, 0.1689], ["O", "8d", 0.1397, 0.4219, 0.9081], ["O", "8d", 0.1692, 0.3634, 0.2044], ["O", "8d", 0.2392, 0.3212, 0.4853]], "relaxed_in": "r²SCAN", "starting_structure": "a measured one from the Crystallography Open Database"}, "ground_state": {"method": "r²SCAN", "program": "dft", "energy_above_hull_meV_per_atom": 0, "magnetic_order": "none"}, "run_times": {"this_property": ["HSE06 single point (68 atoms, 4 k-points): 65 s on 16 vCPUs (AMD EPYC).", "HSE06 DFPT permittivity and Born charges with their ground state (68 atoms, 4 k-points): 36 min on 32 vCPUs (AMD EPYC).", "Together these used 19 vCPU-hours."]}}